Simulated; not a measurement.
{"title": "A matched pair for the selective deposition of Ru: Ru(tmm)(CO)₃, with no inhibitor, on Si₃N₄ and on SiO₂", "precursor": "Ru(tmm)(CO)₃ [tricarbonyl(trimethylenemethane)ruthenium]", "co-reactant": "H₂ [hydrogen]", "series": ["Selective deposition: Ru(tmm)(CO)₃ [tricarbonyl(trimethylenemethane)ruthenium], with no inhibitor, on two surfaces. The first is each member in turn, and the second is amorphous SiO₂ with 4.1 OH per nm²", "Selective deposition: each precursor, with no inhibitor, on two surfaces. The first is amorphous Si₃N₄ with 4.3 NH₂ and 4.3 NH per nm², and the second is amorphous SiO₂ with 4.1 OH per nm²"], "method": "Plane-wave PAW DFT, on periodic slabs. Learned potentials quenched any glass and proposed the poses and paths, and r²SCAN+rVV10 refined the lowest, so it gives the structures, bond lengths and charges. The other functionals' energies are single points on those structures, with hybrids only where the slab has a gap. A lower pose or path may exist, and only a few sorts of first reaction were searched.", "known_errors": "Such calculations failed our test of whether they predict a measured selectivity. A kinetic rule, which we fixed beforehand, turned their energies into a call of growth on one surface, on the other, or with no selectivity. It was right for 22 of 50 published cases (44%), where always saying “no selectivity” is right for 25. Of the 25 selective cases it got 6 and had 3 backwards, and it called 9 of the other 25 selective. Where all the functionals agreed it was right for 19 of 38. On 24 further cases it got 11, as does that same guess. This tests the slabs, the energies and that rule together, and says nothing of any one energy's accuracy. The simpler comparisons of rates that are given here weren't tested themselves, and neither they nor the methods' agreement should be read as a forecast of whether or where a film grows. Each surface is one small, ideal patch, which is taken to stay as it is. A rate is that of the most reactive site that was found, however scarce, so a face with few such sites can seem as reactive as one with many. Steps, grain boundaries, dirt, later reactions, the precursor's decomposition in the gas and the growth of nuclei are left out, so a ratio of first steps' rates isn't a film's selectivity. This method's transition states missed our check against measurements: r²SCAN+rVV10 put 18 of 19, mostly of small molecules on silicon and metals, lower against the gas than experiments do, and was off by 0.38 eV on average (76% of their mean size, or 3.7 decades in a rate at 250 °C), and rev-vdW-DF2 by 0.30 eV (59%). A second check judged r²SCAN+rVV10's mean errors by pass marks that we fixed beforehand. Its measurements are mostly of small molecules, and its desorptions mostly of weakly bound ones, near 200 K. The 55 free-energy barriers to desorption from metals were 22% off, mostly too high, which passes, but is no better than guessing one value for all (rev-vdW-DF2 was 30% off, mostly too low, and misses). Without Au and Ag r²SCAN+rVV10's error is 32%, which would miss. The 31 on bare oxides and graphite were 18% off, which passes (rev-vdW-DF2 was 29% off, and misses). The 20 prefactors of desorption were 1.5 decades off, mostly too high, which only just passes, but is no better than guessing one value for all. The 16 free-energy barriers to a first reaction on metals were 26% off, mostly too low, which misses (rev-vdW-DF2 was 26% off, mostly too low, and misses). The 14 free-energy barriers to a layer's decomposition on metals were 51% off, mostly too high, which misses, and is no better than guessing one value for all (rev-vdW-DF2 was 50% off, and misses). The worst was four times too high, in a perfect layer that left its fragments no free site, and 3 more layers gave no value. The 10 chances that a precursor reacts at a collision were 4.2 decades off, too high in 8, which misses, and is no better than guessing one value for all (rev-vdW-DF2 was 4.0 decades off, too high in 8, and misses). About half of those references are our estimates from the dose that saturates a face, whereas the calculation is for its best site. The 12 chances that H₂ or CH₄ reacts at a collision with a metal were 1.6 decades off, too high in 12, which passes (rev-vdW-DF2 was 1.0 decades off, too high in 10, and passes). The 43 full layers' densities were 27% off, which misses. On metals the outcome was right for 42 of 43 molecules that react on heating, and 18 of 27 that leave whole, which misses. Another 5 of its slowest cases hadn't ended. No rate was checked for a precursor of Mo, Ru or Hf, on a native oxide, or for any precursor on a layer. The Si₃N₄ slab isn't in its lowest form. The values here count from the slab as it was prepared, unless they say otherwise. The SiO₂ slab isn't in its lowest form. The values here count from the slab as it was prepared, unless they say otherwise.", "definitions": "Energies are electronic ones, in eV, with no zero-point term. A binding energy, a top and a reaction energy count from the surface and the molecule apart, and are negative where they lie lower. A reaction's top is its highest saddle, or what stands in for one, and its products may lie higher still. Its barrier is that top above the whole molecule's bound state, as it's given. No barrier was searched between that state and the gas or a path's start, so the desorption barrier is taken as the binding's size. A reaction's values are those of the site where its path was followed, and its product may lie lower at another. A table of the fastest reaction's rates takes each method's own fastest at each temperature. A star marks what is bound to the surface, and ·H a molecule or ligand that has taken up a hydrogen.", "rates": {"about": "Rates are by transition-state theory, from each named method's energies on r²SCAN+rVV10's structures, with a value for each temperature. The spread is the range of the methods' logarithms. rev-vdW-DF2 and optB88-vdW are close kin, so their agreement shows little. Gases are ideal, with their translation, rigid rotation, symmetry number and spin. Calculated vibrations are r²SCAN+rVV10's harmonic ones, of the whole molecule and of the surface's light atoms that it engages. A small imaginary one counts as real, and any under 50 cm⁻¹ is raised to that. Estimated vibrations come from a rule of ours, which turns a gas's rigid motions into soft vibrations and is fitted to calculated ones, so their prefactors are only typical ones. On 919 calculated states, most of them outside that fit, it misses the free energy's thermal part by 12% on average (about 13-fold in a rate at 280 °C), and by far more with bulky ligands, so it's shifted to match a like calculated state where there is one. Where H₂ meets a precursor's fragment, the estimate for a top or an added product is instead the median of the like calculated ones, which misses those by 7% on average. Every site is taken to cover 0.2 nm², to match the calculated one, to ignore its neighbours and to trap each molecule that strikes it while it's empty. Desorption follows from that by detailed balance. “At once” marks a constant over kT/h, about 10¹³ s⁻¹, where this theory fails and no spread is given. A reaction's rate is how fast an unreacted site is converted for good, if that were its only reaction. A product can fall back until its by-product leaves, or until a further step uses it up, which is assumed to take a second. Only the time that a site spends unreacted is counted, so a rate can exceed that step's. The rate includes the wait for a molecule, so it can't exceed the collisions, and methods that all reach that limit may still differ on the barrier. Tunnelling, other conformers and a weakly bound molecule's free gliding are left out, so the spread isn't the whole error. These are single steps on an ideal face, and not rates of growth.", "celsius": [150, 250, 350], "pressures_Pa": {"precursor": 10, "co-reactant": 100}}, "surfaces": {"Si₃N₄": {"is": "amorphous Si₃N₄ with 4.3 NH₂ and 4.3 NH per nm²", "note": "This is one patch of 1.2 nm² of one glass, whose sites differ from each other and from other patches'. Its top has tetrahedra that share an edge, which may be unusually reactive.", "slab's_band_edges_from_the_vacuum_eV": {"r²SCAN+rVV10": {"highest_filled": -4.53, "lowest_empty": -0.76}, "HSE06-D3(BJ)": {"highest_filled": -5.15, "lowest_empty": -0.75}}}, "SiO₂": {"is": "amorphous SiO₂ with 4.1 OH per nm²", "note": "This is one patch of 1.5 nm² of one glass, whose sites differ from each other and from other patches'. It has strained small rings, and hollows about 5 Å deep.", "its_form_here": "These are the values of another form of the surface, 0.02 eV below the prepared one in r²SCAN+rVV10, to which it relaxed once a molecule was taken off.", "slab's_band_edges_from_the_vacuum_eV": {"r²SCAN+rVV10": {"highest_filled": -7.92, "lowest_empty": -1.73}, "HSE06-D3(BJ)": {"highest_filled": -8.86, "lowest_empty": -1.55}}}}, "precursor_on_the_clean_surfaces": {"Si₃N₄": {"cell": "1.16 nm², 105 atoms before the gas, 1×1 k-points and 540 eV", "whole_molecule": {"held_by": "no bond or hydrogen bond, going by distances", "shortest_distances_Å": {"its H to the face's N": 2.42}, "bader_charge_of_the_bound_molecule_e": -0.03, "binding_energy_eV": {"r²SCAN+rVV10": -0.68, "rev-vdW-DF2": -0.58, "optB88-vdW": -0.78, "HSE06-D3(BJ)": -0.76, "ωB97M-V": -0.72, "spread": "0.20 eV (29%)"}, "vibrations": "calculated", "desorption": {"log10_prefactor_per_second_at_250_C": 17.0, "log10_rate_constant_per_second": {"r²SCAN+rVV10": [10.3, 11.6, 12.4], "rev-vdW-DF2": [11.5, 12.6, "at once"], "optB88-vdW": [9.1, 10.6, 11.7], "HSE06-D3(BJ)": [9.3, 10.8, 11.8], "ωB97M-V": [9.8, 11.2, 12.1], "spread": [2.4, 2.0, null]}}}, "fastest_reaction_by_r²SCAN+rVV10_at_250_C": {"equation": "Ru(tmm)(CO)₃ → Ru(tmm)(CO)₂* + CO", "sort": "loss of its CO to the gas", "lengths_at_its_top_Å": {"Ru–C, parting": 2.59, "Ru–N, forming": 2.79}, "barrier_eV": {"r²SCAN+rVV10": 1.6, "rev-vdW-DF2": 1.56, "optB88-vdW": 1.49, "HSE06-D3(BJ)": 1.6, "ωB97M-V": 1.57, "spread": "0.11 eV (7%)"}, "top_eV": {"r²SCAN+rVV10": 0.92, "rev-vdW-DF2": 0.98, "optB88-vdW": 0.71, "HSE06-D3(BJ)": 0.84, "ωB97M-V": 0.85, "spread": "0.27 eV (29%)"}, "reaction_energy_with_the_by_product_in_the_gas_eV": {"r²SCAN+rVV10": 0.4, "rev-vdW-DF2": 0.5, "optB88-vdW": 0.27, "HSE06-D3(BJ)": 0.17, "ωB97M-V": 0.06, "spread": "0.44 eV (110%)"}, "desorption_barrier_of_the_by_product_eV": {"r²SCAN+rVV10": 0.23, "rev-vdW-DF2": 0.2, "optB88-vdW": 0.27, "HSE06-D3(BJ)": 0.23, "ωB97M-V": 0.22, "spread": "0.07 eV (30%)"}, "vibrations": "calculated", "log10_prefactor_per_second_at_250_C": 13.0}, "log10_rate_of_the_fastest_reaction_per_site_per_second": {"r²SCAN+rVV10": [-10.4, -9.6, -8.1], "rev-vdW-DF2": [-11.8, -10.3, -8.6], "optB88-vdW": [-7.6], "HSE06-D3(BJ)": [-9.7, -7.5], "ωB97M-V": [-10.1, -9.0, -7.6]}, "other_reactions": [{"equation": "N–H* + Ru(tmm)(CO)₃ → N–Ru(CO)₃(tmm·H)*", "doubts": ["Some of these results are doubtful; see the notes after them."], "r²SCAN+rVV10": {"top_eV": 0.37, "reaction_energy_eV": -0.41}, "notes_on_the_results": {"doubts": ["At 250 °C its product mostly falls back.", "Its saddle is very loose, or another motion's.", "Its reaction energy is that of a lower form of the product, to which no way was calculated."]}}, {"equation": "Ru(tmm)(CO)₃ → RuC₇H₆O₃(NH₂)*, with what it took from the face in brackets", "r²SCAN+rVV10": {"top_eV": 0.96, "reaction_energy_eV": -0.61}}]}, "SiO₂": {"cell": "1.45 nm², 101 atoms before the gas, 1×1 k-points and 540 eV", "whole_molecule": {"held_by": "1 hydrogen bond between its O and the face's H", "shortest_distances_Å": {"its O to the face's H": 2.04}, "bader_charge_of_the_bound_molecule_e": 0.04, "binding_energy_eV": {"rev-vdW-DF2": -0.73, "optB88-vdW": -1.06, "HSE06-D3(BJ)": -0.93, "ωB97M-V": -0.89}, "vibrations": "calculated", "desorption": {"log10_prefactor_per_second_at_250_C": 17.6, "log10_rate_constant_per_second": {"r²SCAN+rVV10": [8.8, 10.5, 11.6], "rev-vdW-DF2": [10.3, 11.7, 12.7], "optB88-vdW": [6.3, 8.5, 9.9], "HSE06-D3(BJ)": [7.9, 9.8, 11.0], "ωB97M-V": [8.4, 10.2, 11.4], "spread": [4.0, 3.2, 2.8]}}}, "fastest_reaction_by_r²SCAN+rVV10_at_250_C": {"equation": "O–H* + Ru(tmm)(CO)₃ → O–Ru(CO)₃(tmm·H)*", "doubts": ["Some of these results are doubtful; see the notes after them."], "sort": "addition of the face's O–H to its tmm ligand and its Ru", "lengths_at_its_top_Å": {"O–H, parting": 1.51, "H–C, forming": 1.3, "Ru–O, forming": 3.41}, "bader_charge_of_the_gas's_atoms_at_its_end_e": 0.73, "barrier_eV": {"r²SCAN+rVV10": 1.03, "rev-vdW-DF2": 0.96, "optB88-vdW": 0.96, "HSE06-D3(BJ)": 1.05, "ωB97M-V": 1.02, "spread": "0.09 eV (9%)"}, "top_eV": {"r²SCAN+rVV10": 0.17, "rev-vdW-DF2": 0.24, "optB88-vdW": -0.1, "HSE06-D3(BJ)": 0.12, "ωB97M-V": 0.13, "spread": "0.34 eV (200%)"}, "reaction_energy_eV": {"r²SCAN+rVV10": -1.23, "rev-vdW-DF2": -1.05, "optB88-vdW": -1.39, "HSE06-D3(BJ)": -1.19, "ωB97M-V": -1.33, "spread": "0.34 eV (28%)"}, "vibrations": "calculated", "log10_prefactor_per_second_at_250_C": 12.0, "notes_on_the_results": {"doubts": ["By r²SCAN+rVV10 at 250 °C its product mostly falls back, so its rate rests on the assumed further step, and would be higher if that is quicker.", "Its reaction energy is that of a lower form of the product, to which no way was calculated."]}}, "log10_rate_of_the_fastest_reaction_per_site_per_second": {"r²SCAN+rVV10": [-3.4, -3.8, -5.5], "rev-vdW-DF2": [-4.3, -5.5, -6.9], "optB88-vdW": [-0.3, -2.2, -4.2], "HSE06-D3(BJ)": [-2.8, -4.1, -5.8], "ωB97M-V": [-3.0, -3.0]}, "other_reactions": [{"equation": "Ru(tmm)(CO)₃ → Ru(tmm)(CO)₂* + CO", "doubts": ["Some of these results are doubtful; see the notes after them."], "r²SCAN+rVV10": {"top_eV": 1.03, "reaction_energy_with_the_by_product_in_the_gas_eV": 0.93}, "notes_on_the_results": {"doubts": ["Its saddle is very loose, or another motion's."]}}]}}, "co_reactant_on_what_the_precursor_leaves_at_250_C": {"Si₃N₄": {"the_fragment": "It's the product of Ru(tmm)(CO)₃ → Ru(tmm)(CO)₂* + CO. The fragment is taken as given. By r²SCAN+rVV10 at 250 °C and 10 Pa it forms at 10^-9.6 s⁻¹ for each site. An atom that is called the face's may be the fragment's.", "cell": "1.16 nm², 120 atoms before the gas, 1×1 k-points and 540 eV", "whole_molecule": {"held_by": "no bond or hydrogen bond, going by distances", "shortest_distances_Å": {"its H to the face's H": 2.43}, "bader_charge_of_the_bound_molecule_e": 0.0, "binding_energy_eV": {"r²SCAN+rVV10": -0.1, "rev-vdW-DF2": -0.09, "optB88-vdW": -0.12, "HSE06-D3(BJ)": -0.11, "ωB97M-V": -0.11, "spread": "0.03 eV (30%)"}, "vibrations": "calculated", "desorption": {"log10_rate_constant_per_second": {"r²SCAN+rVV10": ["at once", "at once", 13.1], "rev-vdW-DF2": ["at once", "at once", 13.1], "optB88-vdW": [12.7, 12.8, 12.8], "HSE06-D3(BJ)": [12.9, 12.9, 13.0], "ωB97M-V": [12.8, 12.9, 12.9], "spread": [null, null, 0.3]}}}, "fastest_reaction_by_r²SCAN+rVV10_at_250_C": {"equation": "Ru(tmm)(CO)₂* + H₂ → Ru(tmm)(CO)₂(H₂), which leaves the face", "doubts": ["Some of these results are doubtful; see the notes after them."], "sort": "displacement of the whole fragment from the face", "lengths_at_its_top_Å": {"Ru–N, parting": 3.01, "Ru–H, forming": 2.48}, "barrier_eV": {"r²SCAN+rVV10": 0.99, "rev-vdW-DF2": 0.94, "optB88-vdW": 0.93, "HSE06-D3(BJ)": 1.06, "ωB97M-V": 1.02, "spread": "0.13 eV (13%)"}, "top_eV": {"r²SCAN+rVV10": 0.9, "rev-vdW-DF2": 0.85, "optB88-vdW": 0.81, "HSE06-D3(BJ)": 0.95, "ωB97M-V": 0.9, "spread": "0.14 eV (16%)"}, "desorption_barrier_of_the_by_product_eV": {"r²SCAN+rVV10": 0.7, "rev-vdW-DF2": 0.61, "optB88-vdW": 0.81, "HSE06-D3(BJ)": 0.83, "ωB97M-V": 0.74, "spread": "0.22 eV (31%)"}, "vibrations": "calculated", "log10_prefactor_per_second_at_250_C": 12.8, "notes_on_the_results": {"doubts": ["A stretch of its way has no located saddle, and a higher one may lie there."]}}, "other_reactions": [{"equation": "Ru(tmm)(CO)₂* + H₂ → RuH(CO)₂(tmm·H)*, and then RuC₆H₈O₂ leaves to the gas", "doubts": ["Some of these results are doubtful; see the notes after them."], "r²SCAN+rVV10": {"top_eV": 0.9}, "notes_on_the_results": {"doubts": ["Its by-product was taken away and the rest relaxed. A short scan of any bond that held it met nothing harder than the reaction itself, but no saddle was searched for, so the rate is an upper limit.", "Its reaction energy is that of a lower form of the product, to which no way was calculated."]}}, {"equation": "Ru(tmm)(CO)₂* + H₂ → Ru(tmm)(CO)(H₂)* + CO", "r²SCAN+rVV10": {"top_eV": 1.87}, "notes_on_the_results": {"doubts": ["A path with a saddle 0.85 eV lower was passed over, for its poorer product or its other stages."]}}]}}, "comparison": {"about": "These are calculated steps on ideal slabs, and no forecast of whether or where a film grows, even where the methods agree. A rule that we built on such steps called 22 of 50 published cases of selective deposition rightly (44%), where always saying “no selectivity” gets 25. What follows comes from the same states as the rates above. The precursor's uptake is how often an empty site gains it for at least a second. Where the bound molecule stays that long, every collision is assumed to count, less any that a calculated saddle before that state turns back. Otherwise it's the collisions times the chance of its likeliest reaction that leaves its central atom there. It has a range where a product can fall back or carry that atom off, or where the whole molecule, if it ignored its neighbours, would fill most sites but leaves within a second, as the further step that uses that state up takes a second or no time. Where r²SCAN+rVV10 has a by-product leave within that second, its calculated exit is the further step, and gives no range.", "log10_of_the_precursor's_uptake_on_Si₃N₄_over_that_on_SiO₂": {"r²SCAN+rVV10": ["-7.0 to -2.2", "-5.8 to -0.8", "-5.3 to 1.5"], "rev-vdW-DF2": ["-7.5 to -1.5", "-6.5 to 0.7", "-5.2 to 2.9"], "optB88-vdW": ["-8.6 to -2.4", "-7.1 to -0.1", "-5.7 to 2.2"], "HSE06-D3(BJ)": ["-6.9 to -2.4", "-6.3 to -0.3", "-5.0 to 2.0"], "ωB97M-V": ["-7.1 to -4.7", "-5.9 to -3.3", "-5.0 to -0.7"], "spread": [3.2, 4.0, 3.6]}, "at_250_C": "By r²SCAN+rVV10, on Si₃N₄ the precursor is taken up by reacting (Ru(tmm)(CO)₃ → Ru(tmm)(CO)₂* + CO), at about 10^-10 s⁻¹, or at about 10^-5 s⁻¹ if the product of another path (N–H* + Ru(tmm)(CO)₃ → N–Ru(CO)₃(tmm·H)*), which can fall back, is used up at once. On SiO₂ the precursor is taken up by reacting (O–H* + Ru(tmm)(CO)₃ → O–Ru(CO)₃(tmm·H)*), at about 10^-4 s⁻¹. Its calculated uptake is left undecided between the two by r²SCAN+rVV10, rev-vdW-DF2, optB88-vdW and HSE06-D3(BJ), but at least tenfold faster on SiO₂ by ωB97M-V."}, "run_times": {"about": "Measured hours of all the calculations that this pair draws on, most of which other records share. A card is a GPU.", "programs": ["dft", "dft", "PET-MAD-S 1.6.0", "dft-python", "simple-dftd3 1.7"], "r²SCAN+rVV10": {"core_hours": 407.63, "card_hours": 0.32}, "rev-vdW-DF2": {"core_hours": 12.12}, "optB88-vdW": {"core_hours": 13.76}, "HSE06-D3(BJ)": {"core_hours": 14.42, "card_hours": 0.19}, "ωB97M-V": {"core_hours": 44.84, "card_hours": 0.4}, "searches, and other runs": {"core_hours": 287.78, "card_hours": 0.35}}}